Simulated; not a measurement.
{"formula": "C17H14O3", "space_group": "Cmc2_1", "property": "relaxed structure and formation energy", "method": {"name": "r²SCAN+rVV10", "program": "dft", "known_error": "On molecular and organic crystals with hydrogen in our tests, none with a Hubbard U, it put 14 formation energies 0.1 eV per atom below their measured enthalpies, and made volumes 5% too small, on average. Its competing phases and elements may have used any of our builds. Put on one zero, their energies agreed within 0.13 meV per atom in nine of ten, but about one magnetic run in fifty ended in another state."}, "notes": ["The hull is built from a list of measured and predicted phases of these elements, in the same method. Most of those were relaxed by a learned potential and then loosely by DFT, which in a few left the potential's cell as it was.", "The formation energy leaves out zero-point energy, which matters with so much hydrogen.", "The cohesive energy is relative to free atoms, and not to free molecules.", "An organic compound can lie far above the hull and still keep, since its bonds change only over high barriers.", "The groups are judged by their atoms' distances, and leave out bonds to metals.", "A label such as C1 counts that element's sites, in the structure's order.", "The formation energy is relative to graphite, H₂ molecules and O₂ molecules.", "Our list of phases has no other structure of this formula, so none was compared.", "In a crystal of molecules, the gap in r²SCAN+rVV10 was typically 35 to 45% narrower than by G₀W₀ in our tests."], "structure": {"cell": {"a": 29.46, "b": 5.97, "c": 6.826}, "sites": [["C", "4a", 0, 0.0192, 0], ["C", "8b", 0.0401, 0.3402, 0.419], ["C", "8b", 0.0423, 0.1214, 0.4911], ["C", "8b", 0.0786, 0.471, 0.3938], ["C", "8b", 0.0849, 0.0383, 0.5394], ["C", "8b", 0.1206, 0.385, 0.4434], ["C", "8b", 0.1243, 0.1666, 0.5157], ["C", "8b", 0.1691, 0.0642, 0.5588], ["C", "8b", 0.2097, 0.2161, 0.5681], ["H", "4a", 0, 0.1257, 0.1297], ["H", "4a", 0, 0.1375, 0.8766], ["H", "8b", 0.0751, 0.3619, 0.8339], ["H", "8b", 0.0884, 0.1308, 0.0954], ["H", "8b", 0.1503, 0.4896, 0.4251], ["H", "8b", 0.203, 0.3633, 0.6585], ["H", "8b", 0.2177, 0.2758, 0.4205], ["H", "8b", 0.2388, 0.1249, 0.6242], ["O", "4a", 0, 0.4392, 0.3653], ["O", "8b", 0.1729, 0.1382, 0.0831]], "relaxed_in": "r²SCAN+rVV10", "before_relaxation": {"source": "a measured one from the Crystallography Open Database", "space_group": "Cmc2_1", "cell": {"a": 29.875, "b": 6.027, "c": 7.256}, "sites": [["C", "4a", 0, 0.0111, 0], ["C", "8b", 0.0399, 0.3413, 0.4055], ["C", "8b", 0.042, 0.1272, 0.4804], ["C", "8b", 0.0778, 0.468, 0.3774], ["C", "8b", 0.084, 0.0465, 0.5263], ["C", "8b", 0.1192, 0.3845, 0.425], ["C", "8b", 0.1231, 0.1729, 0.4998], ["C", "8b", 0.1673, 0.0715, 0.5453], ["C", "8b", 0.2075, 0.2214, 0.5587], ["H", "4a", 0, 0.0826, 0.1198], ["H", "4a", 0, 0.1264, 0.9067], ["H", "8b", 0.0754, 0.3909, 0.8265], ["H", "8b", 0.0864, 0.0952, 0.0761], ["H", "8b", 0.1447, 0.4704, 0.407], ["H", "8b", 0.203, 0.327, 0.6559], ["H", "8b", 0.2115, 0.2984, 0.444], ["H", "8b", 0.2337, 0.1342, 0.5846], ["O", "4a", 0, 0.439, 0.3517], ["O", "8b", 0.1711, 0.1266, 0.0702]]}}, "values": {"formation_energy_eV_per_atom": -0.172, "energy_above_hull_meV_per_atom": 186, "cohesive_energy_eV_per_atom": 5.24, "band_gap_eV": 2.9, "gap_is_direct": false, "least_direct_gap_eV": 2.92, "density_g_per_cm3": 1.47, "volume_Å3_per_atom": 8.83, "magnetic_order": "none", "covalent_groups_of_non_metals_per_formula_unit": {"C17H14O3": 1}, "dimensions_of_bonding": 0, "is_polar": true, "nearest_neighbours_Å": {"C–H": 1.08, "C–O": 1.22, "C–C": 1.38}, "neighbours": {"C1": "2 H at 1.09 and 1.10 Å (104° apart) and 2 C at 1.50 Å (C–C–C 112°)", "C2 and C8": "1 O at 1.22 to 1.37 Å and 2 C at 1.39 to 1.50 Å", "C3 and C7": "3 C at 1.39 to 1.50 Å", "C4, C5 and C6": "1 H at 1.08 Å and 2 C at 1.38 to 1.40 Å (C–C–C 119 to 122°)", "C9": "3 H at 1.09 Å and 1 C at 1.50 Å", "H1, H2, H3, H4, H5, H6, H7 and H8": "1 C at 1.08 to 1.10 Å", "O1": "2 C at 1.37 Å (119° apart)", "O2": "1 C at 1.22 Å"}, "lowest_mixture_of_other_formulas": [{"formula": "C", "share_of_atoms": 0.441}, {"formula": "CH4", "space_group": "I-43m", "share_of_atoms": 0.294, "formation_energy_eV_per_atom": -0.258, "structure_is_from": "the Materials Project"}, {"formula": "H2O", "space_group": "R-3", "share_of_atoms": 0.265, "formation_energy_eV_per_atom": -1.067, "structure_is_from": "the Materials Project"}], "energy_above_that_mixture_meV_per_atom": 186}, "measured": ["Measured at 296 K: a = 29.875 Å, b = 6.027 Å and c = 7.256 Å (Li et al., Acta Crystallographica E, 2006; COD 2209026). The relaxed volume is 8.1% smaller. In the measured cell, the relaxed fractional coordinates put every atom but H within 0.11 Å of its measured place, and every H within 0.36 Å. A measured place of H is often rough, above all where it was found with X-rays, which hardly see H and put it too near the atom that it is bonded to."], "notes_on_the_results": {"notes": ["DFT reaches this structure both by itself and after a learned potential has taken the relaxation's first steps. No distortion of lower symmetry was looked for, except any that an order of spins or orbitals brings, so the crystal may be unstable against one.", "Its volume ends 8% smaller than in the measured structure from which it began. The calculation leaves out thermal and zero-point expansion.", "The strongest bonds, judged by their lengths, form separate C₁₇H₁₄O₃ groups, and the shortest contact between those is H–H at 2.29 Å. Between atoms other than H it is C–O at 3.25 Å.", "No moments survive from a start with parallel spins.", "The band gap is indirect, from the zone-boundary point k = (0.5, 0.5, 0) to the zone-boundary point k = (1, 0, 0). The least direct gap lies at the zone-boundary point k = (1, 0, 0). Here k is in the reciprocal axes of the conventional cell."]}, "run_times": {"relaxation_and_ground_state": ["The learned potential PET-MAD, first guess at the structure, which DFT may not use (68 atoms): 36 s on 4 vCPUs (Intel Xeon).", "r²SCAN+rVV10 single point, 2 runs (68 atoms, 20 k-points, spin-polarised): 20 to 21 s each on 16 vCPUs (AMD EPYC).", "r²SCAN+rVV10 relaxation, 5 runs (68 atoms): from 14 s (20 k-points, 2 steps) to 53 s (20 k-points, 14 steps) on 16 vCPUs (AMD EPYC), summing to 2.4 min.", "r²SCAN+rVV10 single point with band energies, 2 runs (68 atoms, 20 k-points): 17 s (bands at 17 k-points) and 22 s (bands at 33 k-points) on 16 vCPUs (AMD EPYC).", "Together these used 62 vCPU-minutes."]}}